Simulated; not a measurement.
{"formula": "NiGa2GeO6", "space_group": "C2/c", "property": "band gap", "method": {"name": "HSE06, without phonons or spin–orbit coupling", "program": "dft", "known_error": "In our tests on 44 magnetic insulators of 3d metals, HSE06 missed the measured gap, mostly an edge of absorption, by 0.7 eV on average, and was usually too wide."}, "notes": ["Whether the gap is direct is judged in the zone of the magnetic cell, which is twice as large as the crystal's primitive cell and folds its bands.", "Excitations within a partly filled d shell can absorb light far below this gap.", "The remaining notes are on the crystal's structure and ground state.", "r²SCAN+U can choose the wrong magnetic order, or give one to a crystal that really has none."], "values": {"band_gap_eV": 3.58, "gap_type": "indirect, but nearly direct", "least_direct_gap_eV": 3.59, "sizes_of_the_largest_moments_within_atomic_spheres_μB": {"Ni": 1.71}}, "structure": {"cell": {"a": 9.361, "b": 8.756, "c": 5.116, "beta": 98.01}, "sites": [["Ni", "4e", 0, 0.0858, 0.25], ["Ga", "8f", 0.1879, 0.4022, 0.2951], ["Ge", "4e", 0, 0.7361, 0.25], ["O", "8f", 0.106, 0.252, 0.082], ["O", "8f", 0.1136, 0.1006, 0.6285], ["O", "8f", 0.1284, 0.4129, 0.6298]], "relaxed_in": "r²SCAN+U (U = 2.4 eV on Ni)", "starting_structure": "a calculated one from the Alexandria database"}, "ground_state": {"method": "r²SCAN+U", "program": "dft", "energy_above_hull_meV_per_atom": 30, "band_gap_eV": 2.51, "magnetic_order": "antiferromagnetic"}, "run_times": {"this_property": ["HSE06 single point with band energies (40 atoms, 16 k-points, bands at 5 k-points, spin-polarised): 2.1 min on 16 vCPUs (AMD EPYC)."]}}